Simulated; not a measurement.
{"material": "amorphous SiO₂/largely crystalline HfO₂ with an oxide layer of 75% Eu and 25% La", "family": "dipole layers between amorphous silica and largely crystalline hafnia", "design": {"dopant": "Eu", "codopant": "La", "share": 25}, "added_cations_1e14_per_cm2": {"Eu": 5.44, "La": 1.81}, "method": "Learned potentials made this structure. NEP89 quenched the two films, and PET-MAD relaxed them, and then, with every mass set to 25 u, melted the middle of the stack at 5000 K, held it at 3200 K for 4.5 ps, cooled it to 1400 K in 9 ps and then to 100 K, and relaxed it. r²SCAN in VASP at 420 eV (PAW, Γ point, dipole correction) then relaxed it for up to 12 steps, towards 0.12 eV/Å. Atoms tagged 0 stayed where the potentials put them, and those tagged 2 moved as one body. A threshold shift is the vacuum step of a blank, which is the same stack with a layer of HfO₂, less this stack's. The learned potential is poor for open 4f shells, so it melted Y in place of Eu, and only the DFT relaxation tells the two apart. There Eu is trivalent, with its 4f electrons held in the core, so their levels are left out of the gap. Our DFT code has no PAW file of Eu, Gd or Yb with 4f in the core, so VASP calculated these cells. The undoped ones are our DFT code's.", "check_against_measurements": "This method missed its check: for six elements, differences between mean shifts were 0.32 V off, where 0.25 was allowed and predicting no change gives 0.44. That supports a large change's direction, and not its size. The other quantities are unchecked. No measured shift was compared for Eu.", "limits": "There is no silicon channel, gate metal or fixed charge, and the layer was put at the interface by hand. The potentials have no explicit long-range electrostatics. PET-MAD's energies favour large dipoles more than r²SCAN's do, so it probably exaggerates differences between layers. The slab's free faces can set its gap. The melt's height is fixed by an assumed volume for each oxide, which the added thickness mostly repeats.", "note": "This is one small glass. Its step scatters from glass to glass by 0.6 to 1.2 V, depending on the layer, so only the mean of many is a prediction. A state's shares are of its weight inside VASP's PAW spheres, and another division would give other shares.", "zero_of_the_shifts": "The blank only adds HfO₂ to HfO₂, which should shift nothing, yet its vacuum step lies 0.26 ± 0.05 V from that of the stack with no layer, for an unknown cause. So the zero of these shifts is unsure by about that much, and those from the blank were mostly more negative than the measured ones.", "threshold_shift_of_all_cells_V": {"mean": -0.453, "standard_error": 0.068, "cells": 128, "mean_from_the_stack_with_no_layer": -0.188}, "r2SCAN": {"vacuum_step_hafnia_less_silica_eV": 0.737, "slab_gap_eV": 2.64, "highest_filled_state_shares": {"O": 0.86, "Si": 0.0, "Hf": 0.07, "Eu": 0.03, "La": 0.05}, "lowest_empty_state_shares": {"O": 0.62, "Si": 0.36, "Hf": 0.0, "Eu": 0.02, "La": 0.0}, "threshold_shift_V": -1.621, "largest_force_left_eV_per_angstrom": 0.243, "dopants": {"Eu": {"effective_coordination_number": 5.71, "oxygen_bond_angstrom": 2.354, "share_of_its_oxygens_on_Si": 0.28, "share_of_its_oxygens_on_Hf": 0.83}, "La": {"effective_coordination_number": 5.18, "oxygen_bond_angstrom": 2.403, "share_of_its_oxygens_on_Si": 0.15, "share_of_its_oxygens_on_Hf": 0.85}}, "Si_O_Si_bridges": 43, "oxygens_on_one_Si": 9, "O_O_bonds": 0}, "structure_from_the_learned_potentials": {"cell_angstrom": [10.5, 10.5, 29.0], "elements": "O Si O O O O Si O O O Si O O Si O O Si Si Si O O Si O O O Si Si O Si O O O Si O O Si Si O O Si O Si O Si O O O O Si Si O O Si O O Si O O Si O O O O O O O Si O O O Si O O O Hf O O O O O Hf O O Hf O O Hf O O O Hf O O O Hf O O O Hf O Hf O O O O O O O O O O O Hf O O Hf Hf Hf O O Hf O O Hf Hf Hf Hf Hf Hf Hf O O O Hf Hf Hf O O O O O O Hf O Eu O Eu La O O O O Eu O Eu O La O Eu O O Eu O O", "tags": "01001000101100110111010010110011010010011000100000010010000101110110111111221222111211221221211221211122211212222211212222212122211111112111121211111111111111111111", "positions_angstrom": [[7.891, 5.193, 6.213], [9.178, 1.869, 10.746], [6.822, 0.282, 7.943], [1.609, 0.13, 7.893], [1.759, 2.278, 10.012], [0.536, 1.276, 5.772], [8.693, 3.921, 6.877], [8.406, 7.182, 7.914], [9.293, 8.268, 15.293], [0.491, 7.145, 7.807], [8.862, 4.705, 9.989], [8.017, 1.761, 9.635], [2.058, 3.404, 5.263], [9.74, 7.282, 8.853], [9.674, 6.122, 9.999], [6.79, 9.101, 10.101], [4.563, 2.6, 8.152], [8.749, 7.259, 16.442], [4.065, 4.011, 12.871], [7.387, 4.92, 10.633], [5.439, 8.671, 7.646], [0.378, 9.717, 10.543], [3.94, 5.146, 5.124], [1.858, 6.798, 5.534], [2.65, 4.969, 9.502], [4.308, 0.776, 5.823], [6.018, 5.736, 11.004], [10.386, 9.595, 12.008], [6.03, 9.64, 8.797], [7.02, 7.79, 5.74], [4.45, 8.924, 11.671], [2.03, 9.767, 10.481], [7.302, 1.797, 8.209], [10.08, 8.711, 9.55], [4.41, 7.724, 5.379], [0.564, 7.515, 6.21], [6.144, 8.744, 11.595], [9.622, 7.086, 5.582], [4.414, 2.258, 5.074], [2.797, 3.517, 10.244], [8.699, 1.343, 12.153], [1.221, 1.483, 8.696], [6.127, 2.892, 8.249], [3.434, 6.524, 5.86], [5.14, 4.99, 12.124], [3.928, 3.719, 7.197], [5.436, 10.142, 5.466], [4.317, 1.161, 7.415], [8.194, 6.815, 6.334], [3.628, 3.622, 5.608], [8.135, 2.38, 6.925], [3.189, 7.618, 9.746], [0.884, 2.815, 6.192], [3.536, 6.479, 7.47], [10.408, 0.829, 9.822], [1.424, 10.497, 6.272], [8.848, 4.271, 8.438], [2.868, 0.084, 5.535], [5.616, 8.594, 6.03], [9.628, 3.452, 10.735], [0.703, 9.109, 5.953], [6.434, 7.152, 11.69], [2.844, 3.762, 11.815], [4.529, 10.047, 9.443], [10.112, 3.799, 6.104], [4.128, 2.783, 9.677], [3.63, 6.213, 9.059], [1.507, 2.741, 7.709], [5.138, 5.909, 9.633], [6.778, 9.669, 12.729], [3.516, 9.102, 10.296], [4.832, 2.646, 13.232], [4.985, 8.974, 18.119], [5.272, 6.401, 18.317], [10.197, 0.622, 22.396], [8.45, 10.006, 22.109], [10.009, 0.793, 20.185], [6.698, 9.684, 23.921], [8.448, 7.282, 21.917], [8.445, 2.033, 21.91], [10.378, 4.738, 17.863], [4.416, 7.255, 15.55], [10.026, 8.41, 19.798], [4.947, 8.537, 23.498], [10.489, 3.198, 19.209], [10.363, 5.976, 20.189], [1.446, 8.538, 23.502], [1.446, 4.76, 22.112], [1.043, 3.914, 16.425], [4.946, 10.007, 22.107], [8.446, 3.284, 23.496], [4.734, 1.115, 17.811], [8.447, 4.758, 22.11], [6.182, 2.708, 15.944], [8.469, 6.891, 19.772], [3.198, 1.991, 23.865], [3.201, 7.243, 23.874], [9.881, 9.959, 17.441], [6.697, 5.871, 22.401], [3.232, 0.699, 20.196], [0.769, 8.938, 16.227], [6.677, 1.111, 20.295], [4.944, 4.759, 22.11], [6.694, 7.243, 23.869], [6.696, 1.992, 23.864], [3.248, 6.072, 20.339], [1.669, 1.002, 18.08], [4.943, 7.284, 21.914], [3.268, 8.553, 19.925], [4.944, 2.033, 21.91], [10.193, 1.99, 23.869], [1.446, 10.008, 22.109], [3.196, 0.622, 22.395], [1.443, 7.286, 21.919], [10.143, 6.547, 16.888], [8.859, 9.858, 19.13], [8.448, 8.536, 23.5], [4.93, 1.913, 19.696], [3.195, 9.684, 23.922], [1.443, 2.035, 21.912], [4.945, 3.284, 23.496], [10.198, 9.683, 23.925], [10.194, 7.241, 23.878], [1.538, 7.295, 19.701], [10.196, 5.874, 22.404], [1.448, 1.952, 19.75], [1.445, 3.286, 23.498], [6.698, 0.621, 22.394], [3.195, 5.874, 22.402], [5.862, 7.702, 16.769], [1.762, 7.658, 15.022], [7.935, 1.121, 18.008], [7.132, 8.728, 19.89], [6.514, 0.693, 16.564], [3.854, 4.88, 18.815], [5.283, 7.806, 19.892], [6.696, 4.432, 23.923], [3.114, 3.186, 19.59], [1.631, 8.513, 18.06], [8.12, 7.879, 17.843], [5.782, 3.614, 19.047], [10.196, 4.431, 23.926], [3.135, 9.939, 18.334], [3.195, 4.432, 23.925], [2.432, 5.703, 15.868], [4.051, 4.416, 16.877], [9.154, 9.886, 13.774], [3.652, 9.079, 14.472], [2.727, 9.892, 16.268], [6.602, 9.302, 15.954], [6.638, 6.228, 20.406], [8.383, 5.079, 18.784], [6.543, 1.345, 13.48], [3.402, 4.46, 14.258], [8.307, 2.657, 19.718], [5.018, 0.614, 14.921], [10.126, 1.658, 16.489], [1.953, 5.761, 18.208], [4.071, 2.578, 15.633], [0.374, 10.498, 14.948], [8.909, 3.587, 16.922], [6.884, 4.428, 17.173], [8.013, 0.919, 15.008], [7.418, 6.356, 16.041]]}, "structure_after_r2SCAN": {"cell_angstrom": [10.5, 10.5, 29.0], "elements": "O Si O O O O Si O O O Si O O Si O O Si Si Si O O Si O O O Si Si O Si O O O Si O O Si Si O O Si O Si O Si O O O O Si Si O O Si O O Si O O Si O O O O O O O Si O O O Si O O O Hf O O O O O Hf O O Hf O O Hf O O O Hf O O O Hf O O O Hf O Hf O O O O O O O O O O O Hf O O Hf Hf Hf O O Hf O O Hf Hf Hf Hf Hf Hf Hf O O O Hf Hf Hf O O O O O O Hf O Eu O Eu La O O O O Eu O Eu O La O Eu O O Eu O O", "tags": "01001000101100110111010010110011010010011000100000010010000101110110111111221222111211221221211221211122211212222211212222212122211111112111121211111111111111111111", "positions_angstrom": [[7.891, 5.193, 6.213], [9.304, 1.883, 10.66], [6.822, 0.282, 7.943], [1.609, 0.13, 7.893], [1.767, 2.289, 10.013], [0.536, 1.276, 5.772], [8.693, 3.921, 6.877], [8.406, 7.182, 7.914], [10.679, 7.722, 15.263], [0.491, 7.145, 7.807], [8.929, 4.701, 9.98], [8.097, 1.78, 9.589], [2.058, 3.404, 5.263], [9.74, 7.282, 8.853], [9.712, 6.132, 9.994], [6.866, 9.043, 10.018], [4.563, 2.6, 8.152], [10.136, 6.636, 16.32], [4.48, 3.575, 12.852], [7.464, 4.871, 10.615], [5.439, 8.671, 7.646], [0.426, 9.67, 10.508], [3.94, 5.146, 5.124], [1.858, 6.798, 5.534], [2.726, 4.926, 9.632], [4.308, 0.776, 5.823], [6.075, 5.634, 10.991], [10.431, 9.46, 11.952], [6.03, 9.64, 8.797], [7.02, 7.79, 5.74], [4.573, 8.85, 11.629], [2.074, 9.729, 10.434], [7.302, 1.797, 8.209], [10.083, 8.733, 9.483], [4.41, 7.724, 5.379], [0.564, 7.515, 6.21], [6.268, 8.678, 11.509], [9.622, 7.086, 5.582], [4.414, 2.258, 5.074], [2.877, 3.441, 10.35], [8.969, 1.355, 12.075], [1.221, 1.483, 8.696], [6.127, 2.892, 8.249], [3.434, 6.524, 5.86], [5.284, 4.823, 12.112], [3.928, 3.719, 7.197], [5.436, 10.142, 5.466], [4.317, 1.161, 7.415], [8.194, 6.815, 6.334], [3.628, 3.622, 5.608], [8.135, 2.38, 6.925], [3.249, 7.586, 9.742], [0.884, 2.815, 6.192], [3.536, 6.479, 7.47], [10.461, 0.813, 9.759], [1.424, 10.497, 6.272], [8.848, 4.271, 8.438], [2.868, 0.084, 5.535], [5.616, 8.594, 6.03], [9.754, 3.465, 10.652], [0.703, 9.109, 5.953], [6.476, 7.073, 11.642], [3.102, 3.492, 11.926], [4.556, 10.042, 9.455], [10.112, 3.799, 6.104], [4.149, 2.711, 9.671], [3.671, 6.166, 9.081], [1.507, 2.741, 7.709], [5.191, 5.838, 9.613], [6.882, 9.539, 12.682], [3.568, 9.068, 10.32], [5.402, 2.266, 12.832], [6.374, 8.692, 17.826], [6.611, 6.06, 18.183], [11.563, 0.242, 22.266], [9.816, 9.625, 21.979], [11.429, 0.329, 20.061], [8.064, 9.303, 23.79], [9.814, 6.902, 21.787], [9.811, 1.652, 21.779], [11.752, 4.259, 17.956], [5.75, 6.802, 15.517], [11.385, 7.992, 19.634], [6.313, 8.156, 23.368], [11.799, 2.804, 19.342], [11.73, 5.584, 20.04], [2.812, 8.158, 23.371], [2.812, 4.379, 21.981], [2.401, 3.188, 16.656], [6.312, 9.626, 21.976], [9.812, 2.903, 23.365], [5.933, 0.747, 17.797], [9.813, 4.377, 21.979], [7.149, 2.271, 15.854], [9.817, 6.492, 19.65], [4.564, 1.61, 23.735], [4.567, 6.862, 23.744], [11.24, 9.597, 17.367], [8.063, 5.491, 22.27], [4.558, 0.288, 20.099], [2.045, 8.665, 16.035], [7.978, 0.699, 20.191], [6.31, 4.378, 21.98], [8.06, 6.863, 23.738], [8.062, 1.611, 23.733], [4.62, 5.733, 20.224], [3.124, 0.714, 17.941], [6.309, 6.903, 21.784], [4.659, 8.168, 19.703], [6.31, 1.652, 21.779], [11.559, 1.609, 23.738], [2.812, 9.627, 21.978], [4.562, 0.242, 22.264], [2.809, 6.905, 21.789], [11.478, 5.79, 16.638], [10.226, 9.488, 19.042], [9.814, 8.155, 23.37], [6.233, 1.51, 19.666], [4.561, 9.304, 23.791], [2.809, 1.654, 21.781], [6.311, 2.903, 23.365], [11.564, 9.302, 23.794], [11.56, 6.86, 23.747], [2.867, 6.927, 19.56], [11.562, 5.493, 22.273], [2.786, 1.55, 19.662], [2.811, 2.905, 23.367], [8.065, 0.24, 22.263], [4.561, 5.493, 22.272], [7.254, 7.287, 16.622], [3.074, 7.369, 14.904], [9.137, 0.602, 17.89], [8.489, 8.335, 19.691], [7.646, 0.236, 16.492], [5.235, 4.489, 18.799], [6.652, 7.432, 19.765], [8.062, 4.051, 23.793], [4.45, 2.799, 19.51], [2.981, 8.072, 17.855], [9.522, 7.319, 17.69], [7.084, 3.216, 18.986], [11.562, 4.05, 23.795], [4.457, 9.548, 18.178], [4.561, 4.051, 23.795], [3.654, 5.423, 15.882], [5.291, 4.042, 16.877], [9.84, 9.379, 14.061], [5.001, 8.697, 14.413], [3.867, 9.69, 16.112], [7.967, 8.867, 15.624], [7.971, 5.865, 20.277], [9.733, 4.67, 18.747], [7.24, 1.341, 13.58], [4.051, 3.856, 14.364], [9.558, 2.343, 19.572], [6.03, 0.216, 15.084], [11.276, 1.271, 16.356], [3.216, 5.324, 18.205], [4.725, 1.982, 16.161], [1.345, 10.091, 14.775], [10.129, 3.082, 17.032], [8.074, 3.976, 16.997], [9.037, 0.68, 15.021], [8.74, 5.876, 15.844]]}, "run_times": ["melt and quench of 2 cells with the learned potential PET-MAD, 64 runs (164 atoms): 1,841 to 7,386 s each on 4 vCPUs (AMD EPYC, Intel Xeon).", "r²SCAN relaxation in VASP, 128 runs (164 atoms): 1,684 to 7,032 s each on 16 vCPUs (AMD EPYC, Intel Xeon).", "HSE06 single point in VASP, 4 runs (164 atoms): 1,469 to 5,395 s each on 16 vCPUs (AMD EPYC, Intel Xeon)."]}